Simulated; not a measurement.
{"material": "amorphous SiO₂/largely crystalline HfO₂ with an oxide layer of 75% Lu and 25% Sn", "family": "dipole layers between amorphous silica and largely crystalline hafnia", "design": {"dopant": "Sn", "codopant": "Lu", "share": 75}, "added_cations_1e14_per_cm2": {"Lu": 5.44, "Sn": 1.81}, "method": "Learned potentials made this structure. NEP89 quenched the two films, and PET-MAD relaxed them, and then, with every mass set to 25 u, melted the middle of the stack at 5000 K, held it at 3200 K for 4.5 ps, cooled it to 1400 K in 9 ps and then to 100 K, and relaxed it. r²SCAN at 500 eV (PAW, Γ point, dipole correction) then relaxed it for up to 12 steps, towards 0.12 eV/Å. Atoms tagged 0 stayed where the potentials put them, and those tagged 2 moved as one body. The undoped stacks' and crystalline oxides' values were calculated beforehand in the DFT code, with the same PAW files. A threshold shift is the vacuum step of a blank, which is the same stack with a layer of HfO₂, less this stack's.", "check_against_measurements": "This method missed its check: for six elements, differences between mean shifts were 0.32 V off, where 0.25 was allowed and predicting no change gives 0.44. That supports a large change's direction, and not its size. The other quantities are unchecked. No measured shift was compared for Lu. No measured shift was compared for Sn.", "limits": "There is no silicon channel, gate metal or fixed charge, and the layer was put at the interface by hand. The potentials have no explicit long-range electrostatics. PET-MAD's energies favour large dipoles more than r²SCAN's do, so it probably exaggerates differences between layers. The slab's free faces can set its gap. The melt's height is fixed by an assumed volume for each oxide, which the added thickness mostly repeats.", "note": "This is one small glass. Its step scatters from glass to glass by 0.6 to 1.2 V, depending on the layer, so only the mean of many is a prediction. A state's shares are as the DFT code divides it among the atoms, and another division would give other shares.", "zero_of_the_shifts": "The blank only adds HfO₂ to HfO₂, which should shift nothing, yet its vacuum step lies 0.26 ± 0.05 V from that of the stack with no layer, for an unknown cause. So the zero of these shifts is unsure by about that much, and those from the blank were mostly more negative than the measured ones.", "threshold_shift_of_all_cells_V": {"mean": -0.332, "standard_error": 0.072, "cells": 120, "mean_from_the_stack_with_no_layer": -0.061}, "r2SCAN": {"vacuum_step_hafnia_less_silica_eV": -1.753, "slab_gap_eV": 3.197, "highest_filled_state_shares": {"O": 0.91, "Si": 0.02, "Hf": 0.0, "Lu": 0.06, "Sn": 0.0}, "lowest_empty_state_shares": {"O": 0.52, "Si": 0.0, "Hf": 0.15, "Lu": 0.01, "Sn": 0.31}, "threshold_shift_V": -0.108, "largest_force_left_eV_per_angstrom": 0.072, "dopants": {"Lu": {"effective_coordination_number": 5.3, "oxygen_bond_angstrom": 2.205, "share_of_its_oxygens_on_Si": 0.57, "share_of_its_oxygens_on_Hf": 0.5}, "Sn": {"effective_coordination_number": 5.04, "oxygen_bond_angstrom": 2.017, "share_of_its_oxygens_on_Si": 0.3, "share_of_its_oxygens_on_Hf": 0.7}}, "Si_O_Si_bridges": 40, "oxygens_on_one_Si": 16, "O_O_bonds": 0}, "structure_from_the_learned_potentials": {"cell_angstrom": [10.5, 10.5, 29.0], "elements": "O O O O Si O Si O O O O O Si O O Si Si Si O Si Si O O O Si O Si O O Si O O O Si O O O O O Si Si O O Si O O O O O Si Si O O O O O O Si Si O Si O O O Si Si O O Si O O Si O Hf Hf O O O O O O O O O O O O Hf O O Hf Hf O O O Hf Hf O O Hf O Hf Hf O Hf Hf Hf Hf O O Hf O Hf O O O O O O O O O O Hf O O O O Hf Hf Hf Hf O O O O Hf O Hf O O Hf O O O Lu O Lu O O O Lu O Lu O O Sn O Lu O Lu O O O Sn", "tags": "010011110010000101000110111100010010000011101100100010111111000110101101212112222211122112221222111211121121112222121111211121222112122222212111111111111111111111111", "positions_angstrom": [[7.958, 3.794, 7.643], [6.287, 9.048, 10.137], [5.118, 6.359, 5.343], [9.864, 5.05, 6.092], [2.89, 9.676, 9.562], [0.679, 2.69, 9.666], [2.408, 1.174, 13.143], [6.067, 0.936, 11.773], [9.252, 0.925, 7.794], [0.346, 1.408, 5.661], [1.074, 1.178, 12.094], [6.62, 9.999, 7.657], [1.799, 3.466, 8.605], [5.679, 4.941, 7.431], [5.818, 0.955, 5.484], [9.97, 4.016, 12.611], [1.825, 1.175, 6.339], [6.975, 10.237, 11.054], [1.164, 7.209, 6.549], [4.845, 2.131, 6.034], [5.746, 4.946, 5.799], [6.436, 3.614, 9.686], [5.885, 3.295, 12.6], [1.703, 10.051, 6.344], [0.947, 1.29, 10.444], [1.252, 7.435, 12.728], [7.926, 6.25, 11.863], [6.351, 6.013, 12.19], [5.318, 7.782, 7.672], [0.31, 5.913, 7.123], [3.46, 8.271, 5.998], [0.863, 4.217, 11.753], [8.858, 8.914, 8.823], [5.643, 9.071, 8.606], [2.666, 8.726, 10.873], [2.117, 8.838, 8.423], [7.311, 4.863, 5.334], [4.976, 3.59, 5.282], [1.847, 2.175, 7.627], [2.095, 8.552, 6.824], [9.373, 7.487, 9.439], [8.639, 7.092, 12.994], [7.748, 0.714, 9.93], [9.296, 1.217, 6.164], [8.652, 4.716, 11.749], [2.846, 3.902, 9.75], [4.357, 10.012, 8.924], [9.771, 6.56, 8.149], [5.06, 1.602, 14.381], [6.4, 3.652, 8.115], [5.002, 7.804, 6.072], [8.697, 2.614, 5.588], [8.199, 6.823, 10.335], [8.28, 0.032, 5.615], [10.231, 0.258, 10.142], [4.389, 0.55, 16.653], [2.151, 6.186, 10.566], [9.016, 0.023, 9.099], [5.107, 1.839, 12.832], [3.417, 4.576, 12.262], [6.719, 10.214, 6.019], [3.318, 1.574, 5.761], [5.481, 2.404, 7.544], [9.308, 2.498, 12.544], [3.85, 9.584, 16.919], [8.514, 4.124, 6.146], [2.294, 0.629, 9.844], [6.064, 8.851, 5.395], [2.318, 4.675, 11.137], [7.524, 9.213, 17.716], [1.253, 4.799, 7.856], [1.532, 7.548, 11.142], [6.421, 2.448, 21.894], [3.536, 6.05, 19.599], [7.886, 2.446, 23.287], [7.502, 2.621, 17.976], [2.456, 0.662, 19.919], [1.168, 5.948, 21.897], [1.169, 9.453, 21.894], [1.171, 2.451, 21.904], [9.144, 9.461, 21.696], [3.932, 7.702, 23.653], [5.022, 0.796, 19.911], [10.376, 2.418, 18.102], [4.893, 9.176, 18.166], [6.738, 4.194, 23.716], [3.896, 9.462, 21.697], [8.887, 9.437, 19.523], [2.396, 9.63, 17.753], [3.931, 4.2, 23.664], [5.308, 7.696, 22.187], [7.891, 5.945, 23.286], [7.823, 0.639, 19.572], [1.494, 7.701, 23.706], [9.147, 2.449, 21.705], [5.302, 0.698, 22.186], [1.211, 4.108, 18.078], [10.292, 4.198, 20.049], [1.6, 7.091, 15.706], [0.052, 0.701, 22.189], [2.522, 7.782, 19.925], [6.343, 7.616, 18.466], [0.597, 7.396, 17.591], [6.744, 7.696, 23.712], [8.982, 5.834, 19.567], [3.532, 9.416, 19.729], [7.891, 9.45, 23.283], [3.692, 2.442, 19.55], [5.077, 7.594, 20.069], [10.3, 0.616, 20.038], [2.641, 5.948, 23.283], [6.418, 9.448, 21.897], [2.639, 2.45, 23.291], [9.178, 4.2, 23.66], [10.22, 9.738, 17.772], [1.487, 0.698, 23.715], [3.615, 1.78, 12.201], [2.324, 4.303, 16.386], [10.227, 5.585, 17.918], [5.0, 4.271, 20.043], [9.178, 0.698, 23.661], [4.924, 2.808, 17.907], [2.373, 2.214, 17.918], [8.891, 2.466, 19.541], [6.735, 0.698, 23.712], [7.754, 7.722, 19.863], [3.929, 0.701, 23.66], [1.49, 4.202, 23.718], [0.056, 7.701, 22.184], [1.072, 0.745, 18.448], [3.445, 5.954, 16.111], [0.055, 4.198, 22.192], [4.699, 4.459, 15.236], [9.145, 5.951, 21.7], [9.183, 7.702, 23.653], [3.898, 5.946, 21.7], [2.64, 9.453, 23.281], [3.896, 2.453, 21.705], [5.303, 4.195, 22.191], [2.764, 10.168, 13.514], [6.42, 5.944, 21.901], [9.06, 9.49, 16.091], [8.289, 0.438, 15.091], [2.204, 6.174, 18.013], [2.099, 2.017, 14.467], [3.689, 2.507, 15.785], [7.378, 5.886, 18.084], [9.428, 0.371, 13.307], [7.78, 4.187, 19.937], [9.509, 7.498, 16.317], [10.122, 4.765, 14.0], [2.653, 8.27, 14.121], [0.151, 7.824, 10.358], [7.468, 2.87, 11.237], [8.069, 9.825, 12.117], [4.792, 6.062, 17.861], [4.988, 5.078, 13.297], [10.318, 9.326, 14.556], [6.231, 0.837, 18.039], [3.95, 6.594, 14.152], [10.226, 6.852, 14.287], [3.903, 8.337, 15.957], [2.514, 4.191, 19.621], [10.25, 7.682, 19.597], [6.312, 4.202, 18.468]]}, "structure_after_r2SCAN": {"cell_angstrom": [10.5, 10.5, 29.0], "elements": "O O O O Si O Si O O O O O Si O O Si Si Si O Si Si O O O Si O Si O O Si O O O Si O O O O O Si Si O O Si O O O O O Si Si O O O O O O Si Si O Si O O O Si Si O O Si O O Si O Hf Hf O O O O O O O O O O O O Hf O O Hf Hf O O O Hf Hf O O Hf O Hf Hf O Hf Hf Hf Hf O O Hf O Hf O O O O O O O O O O Hf O O O O Hf Hf Hf Hf O O O O Hf O Hf O O Hf O O O Lu O Lu O O O Lu O Lu O O Sn O Lu O Lu O O O Sn", "tags": "010011110010000101000110111100010010000011101100100010111111000110101101212112222211122112221222111211121121112222121111211121222112122222212111111111111111111111111", "positions_angstrom": [[7.958, 3.794, 7.643], [6.31, 9.008, 10.112], [5.118, 6.359, 5.343], [9.864, 5.05, 6.092], [2.906, 9.671, 9.55], [0.683, 2.693, 9.667], [2.579, 1.193, 13.086], [6.105, 0.882, 11.641], [9.252, 0.925, 7.794], [0.346, 1.408, 5.661], [1.2, 1.183, 12.084], [6.62, 9.999, 7.657], [1.799, 3.466, 8.605], [5.679, 4.941, 7.431], [5.818, 0.955, 5.484], [10.116, 3.97, 12.506], [1.825, 1.175, 6.339], [7.022, 10.186, 11.002], [1.164, 7.209, 6.549], [4.845, 2.131, 6.034], [5.746, 4.946, 5.799], [6.441, 3.628, 9.683], [6.049, 3.258, 12.439], [1.703, 10.051, 6.344], [0.993, 1.3, 10.442], [1.433, 7.279, 12.619], [8.115, 6.215, 11.816], [6.544, 6.018, 12.08], [5.318, 7.782, 7.672], [0.31, 5.913, 7.123], [3.46, 8.271, 5.998], [1.023, 4.212, 11.689], [8.858, 8.914, 8.823], [5.643, 9.071, 8.606], [2.737, 8.697, 10.851], [2.117, 8.838, 8.423], [7.311, 4.863, 5.334], [4.976, 3.59, 5.282], [1.847, 2.175, 7.627], [2.095, 8.552, 6.824], [9.433, 7.506, 9.419], [8.856, 7.01, 12.965], [7.79, 0.689, 9.893], [9.296, 1.217, 6.164], [8.823, 4.685, 11.64], [2.923, 3.839, 9.68], [4.357, 10.012, 8.924], [9.771, 6.56, 8.149], [5.288, 1.546, 14.201], [6.4, 3.652, 8.115], [5.002, 7.804, 6.072], [8.697, 2.614, 5.588], [8.294, 6.839, 10.319], [8.28, 0.032, 5.615], [10.257, 0.27, 10.173], [4.868, 0.533, 16.497], [2.244, 6.155, 10.391], [9.063, 0.012, 9.092], [5.231, 1.833, 12.668], [3.592, 4.609, 12.116], [6.719, 10.214, 6.019], [3.318, 1.574, 5.761], [5.481, 2.404, 7.544], [9.464, 2.455, 12.381], [4.337, 9.545, 16.634], [8.514, 4.124, 6.146], [2.307, 0.623, 9.813], [6.064, 8.851, 5.395], [2.453, 4.674, 11.039], [8.01, 9.252, 17.47], [1.253, 4.799, 7.856], [1.626, 7.485, 11.037], [7.077, 2.43, 21.594], [4.141, 6.051, 19.321], [8.541, 2.427, 22.986], [8.078, 2.592, 17.697], [3.062, 0.65, 19.631], [1.823, 5.93, 21.597], [1.824, 9.434, 21.594], [1.826, 2.433, 21.603], [9.799, 9.443, 21.396], [4.588, 7.684, 23.353], [5.636, 0.754, 19.597], [10.943, 2.396, 17.836], [5.386, 9.037, 17.825], [7.394, 4.175, 23.416], [4.551, 9.444, 21.397], [9.473, 9.424, 19.271], [2.895, 9.559, 17.502], [4.586, 4.182, 23.363], [5.964, 7.678, 21.887], [8.546, 5.927, 22.985], [8.427, 0.632, 19.297], [2.149, 7.682, 23.406], [9.802, 2.431, 21.404], [5.958, 0.68, 21.886], [1.733, 4.106, 17.887], [10.92, 4.187, 19.758], [1.974, 7.099, 15.494], [0.708, 0.683, 21.888], [3.166, 7.771, 19.752], [6.916, 7.588, 18.157], [1.13, 7.44, 17.358], [7.399, 7.678, 23.412], [9.552, 5.838, 19.285], [4.132, 9.402, 19.444], [8.546, 9.432, 22.982], [4.3, 2.424, 19.265], [5.725, 7.567, 19.782], [10.915, 0.596, 19.763], [3.296, 5.93, 22.982], [7.073, 9.429, 21.597], [3.294, 2.431, 22.991], [9.834, 4.182, 23.36], [10.761, 9.735, 17.518], [2.142, 0.68, 23.415], [3.716, 1.86, 12.099], [2.753, 4.347, 16.163], [10.789, 5.6, 17.668], [5.64, 4.24, 19.753], [9.833, 0.679, 23.361], [5.497, 2.805, 17.612], [2.933, 2.23, 17.678], [9.477, 2.44, 19.257], [7.391, 0.68, 23.412], [8.369, 7.69, 19.54], [4.584, 0.683, 23.359], [2.145, 4.184, 23.418], [0.711, 7.683, 21.884], [1.657, 0.728, 18.179], [3.885, 5.983, 15.887], [0.71, 4.179, 21.892], [5.103, 4.465, 15.037], [9.801, 5.933, 21.4], [9.838, 7.684, 23.353], [4.553, 5.928, 21.4], [3.295, 9.435, 22.981], [4.551, 2.435, 21.405], [5.958, 4.176, 21.891], [3.0, 10.188, 13.359], [7.075, 5.926, 21.601], [9.52, 9.497, 15.896], [8.646, 0.446, 14.979], [2.762, 6.25, 17.791], [2.359, 1.99, 14.45], [4.079, 2.525, 15.646], [7.942, 5.856, 17.793], [9.618, 0.321, 13.102], [8.395, 4.172, 19.637], [9.913, 7.513, 16.206], [10.255, 4.658, 13.925], [2.92, 8.249, 13.857], [0.234, 7.84, 10.312], [7.625, 2.81, 11.086], [8.122, 9.772, 12.054], [5.353, 6.056, 17.565], [5.212, 5.031, 13.095], [10.622, 9.269, 14.27], [6.824, 0.808, 17.708], [4.221, 6.56, 13.917], [10.488, 6.735, 14.201], [4.31, 8.357, 15.603], [3.147, 4.192, 19.345], [10.871, 7.698, 19.388], [6.903, 4.175, 18.157]]}, "run_times": ["melt and quench of 2 cells with the learned potential PET-MAD, 64 runs (165 atoms): 3,863 to 7,156 s each on 4 vCPUs (AMD EPYC).", "r²SCAN relaxation, 128 runs (165 atoms): 141 to 1,082 s each on 16 vCPUs (AMD EPYC, Intel Xeon).", "HSE06 single point, 4 runs (165 atoms): 471 to 678 s each on 16 vCPUs (AMD EPYC)."]}